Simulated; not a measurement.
{"formula": "HfNi3", "space_group": "R-3m", "property": "surface energy and work function", "of": {"face": "(1 0 -1 1)", "termination": "half a plane of Ni, with 2 Ni at 0.93 Å and Ni at 1.12 Å beneath it as cut"}, "method": {"name": "r²SCAN on a slab", "program": "dft", "known_error": "In our r²SCAN tests, work functions were 0.2 eV too low on average and up to 0.7 (37 faces of 16 crystals), and five elements' mean surface energies within 21% of measurement; compounds' are untested."}, "notes": ["The slab has no spin, so any moment that Ni would take up at the face is left out.", "The surface stress is rough: in our test on one face of a metal, it went from 0.8 to 1.9 N/m with the mesh and the thickness.", "The cut leaves half of one plane on each side, and a face that ends in a whole plane can have very different values.", "The cut breaks 35.1 Ni–Ni (2.43 to 2.62 Å) and 23.4 Hf–Ni (2.62 to 2.66 Å) bonds per nm², for the two new faces together.", "The slab is bare and stoichiometric. A learned potential (PET-OMat) chose its cut and starting positions, from which r²SCAN relaxed it. A reconstruction may have been missed, and no other thickness was tried.", "The values leave out spin–orbit coupling."], "values": {"surface_energy_J_per_m2": 2.55, "work_function_eV": 4.59, "tensile_surface_stress_averaged_over_directions_N_per_m": 2.3, "outer_atoms_move_out_from_slab_middle_A": {"Ni": -0.18}}, "structure": {"cell": {"a": 5.235, "c": 19.082}, "sites": [["Hf", "3a", 0, 0, 0], ["Hf", "6c", 0, 0, 0.2185], ["Ni", "9e", 0.5, 0, 0], ["Ni", "18h", 0.1551, 0.8449, 0.5567]], "relaxed_in": "r²SCAN", "starting_structure": "a calculated one from the Materials Project", "slab": {"atoms": 72, "thickness_A": 13.2, "surface_cell": {"a": 5.23, "b": 13.08, "gamma": 90.0}}}, "ground_state": {"method": "r²SCAN", "program": "dft", "energy_above_hull_meV_per_atom": 0, "magnetic_order": "none"}, "notes_on_the_results": {"notes": ["Another cut of this face gives 2.54 J/m², as the mean of its two sides."]}, "run_times": {"this_property": ["The learned potential PET-OMat, first guess at the structure, which DFT may not use (12 atoms): 10 s on 4 vCPUs (AMD EPYC).", "The learned potential PET-OMat, screening and relaxations of candidate slabs, 3 runs (at most 112 atoms): from 59 s (1 face) to 2.7 min (12 faces) on 16 vCPUs, summing to 4.9 min.", "r²SCAN relaxation in a fixed cell (24 atoms, 49 k-points, cell with vacuum, 5 steps): 25 s on 4 vCPUs (AMD EPYC 9R45).", "r²SCAN single point, 4 runs: from 43 s (12 atoms, 11×11×11 k-mesh) to 11 min (24 atoms, 825 k-points) on 4 vCPUs (Intel Xeon), summing to 15 min.", "r²SCAN relaxation in a fixed cell, 3 runs (cell with vacuum, 4 steps): from 58 s (36 atoms, 49 k-points) to 2.8 min (36 atoms, 42 k-points) on 16 vCPUs, summing to 5.2 min.", "r²SCAN single point, 4 runs: from 42 s (12 atoms, 1,815 k-points) to 3.3 min (72 atoms, 55 k-points, cell with vacuum) on 16 vCPUs, summing to 6.0 min.", "Together these used 5.4 vCPU-hours.", "These runs were for 4 cuts of its faces together."]}}